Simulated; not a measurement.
{"formula": "InPO4", "space_group": "Cmcm", "property": "point defect", "of": {"defect": "S on O's site", "site": ["O", "8g", 0.239, 0.4666, 0.25]}, "method": {"name": "DD-RSH-CAM supercell at one k-point, with the atoms held where r²SCAN left them after a search in PBEsol, and corrected for its size", "program": "VASP 6.6.1, with our DFT code for the band gap and the permittivities, and pydefect 0.10.1 for the correction", "known_error": "This sort of defect wasn't checked systematically, but donors' levels deeper than 0.1 eV were 0.4 eV from measured ones on average, and anion vacancies' 0.2 eV."}, "notes": ["An electron that might trap itself beside it wasn't sought. Only the nearest neighbours are listed, so longer bonds may be left out.", "In our tests on nine oxides of Zn, Cd or main-group metals, DD-RSH-CAM's gap was always wider than the measured one, by 0.7 eV on average. So this gap may be too wide, and levels may lie nearer one edge or both than is given.", "The remaining notes are on the crystal's structure and ground state.", "The gap in r²SCAN is typically 20 to 30% too narrow, by our tests."], "caution": "Some of these results are doubtful; see the notes after them.", "values": {"host_band_gap_eV": 6.62, "stable_charges": [1, 0], "transition_levels": [{"charges": "+1/0", "above_valence_band_eV": 1.89, "below_conduction_band_eV": 4.73}]}, "structure": {"cell": {"a": 5.334, "b": 8.029, "c": 6.813}, "sites": [["In", "4a", 0, 0, 0], ["P", "4c", 0, 0.3528, 0.25], ["O", "8f", 0, 0.2537, 0.0609], ["O", "8g", 0.239, 0.4666, 0.25]], "relaxed_in": "r²SCAN", "starting_structure": "a measured one from the Crystallography Open Database"}, "ground_state": {"method": "r²SCAN", "program": "our DFT code", "energy_above_hull_meV_per_atom": 0, "magnetic_order": "none"}, "notes_on_the_results": {"notes": ["Charges from +2 to −2 were calculated, in a supercell of 96 atoms whose images lie 10.7 Å apart. There, at one mean-value k-point, away from Γ, VASP relaxed 15 defect structures with PBEsol, and then, with r²SCAN, the best at each charge that the defect held. A relaxation stops, often at its first step in the second functional, once it is predicted to gain under 4 meV more in the first or 8 meV in the second, and that gain is counted. One that runs out of steps may have up to 50 meV left. The size correction (after Kumagai and Oba) uses a static permittivity of 6.1 to 11.8 by axis. Of two sites it is on the one that is lowest at a charge of 0, by 0.15 eV in PBEsol. Its other charges were started only there, and on another site its levels may differ.", "VASP then ran DD-RSH-CAM on three of the defect's structures and on the perfect cell, with the atoms held. Those are the states that were stable in r²SCAN or might become so, and the hybrid hasn't tested any other charge. The valence-band top is the perfect cell's highest level, moved by r²SCAN's step from its k-point to the true top, and the gap of 6.6 eV is DD-RSH-CAM's by our DFT code. DD-RSH-CAM's share of exact exchange falls from 100% at short range to 33% at long range, which is the inverse of the crystal's electronic permittivity, and is half way between at 0.3 Å.", "As the Fermi level rises through the gap, the defect's charge goes from +1 to 0. (+1/0) lies 1.89 eV above the valence-band top and 4.73 eV below the conduction-band bottom. No negative state was found to be stable in the gap.", "Counting from the valence-band top, the study from r²SCAN's energies, in HSE06's gap of 4.5 eV, has (+1/0) at 0.93 eV. That puts (+1/0) 3.53 eV below HSE06's conduction-band bottom. That study's energy at a charge of +1 isn't plain r²SCAN's, whose self-interaction tends to spread a carrier. The trapped hole's energy is taken from its orbital, as calculated in the same structure without that carrier.", "At a charge of 0, it has 1 P at 2.03 Å and 2 In at 2.50 Å, where O had 1 P at 1.57 Å and 2 In at 2.22 Å, and lies 0.7 Å off the site. At a charge of +1, with one unpaired electron and 73% of the atoms' spin on one S, it has 1 P at 2.04 Å and 2 In at 2.56 Å, where O had 1 P at 1.57 Å and 2 In at 2.22 Å, and lies 0.5 Å off the site.", "At a charge of +1, DD-RSH-CAM leaves a force of 1.1 eV/Å, net of any in the perfect cell, on an atom, so that state might gain up to some tenths of an eV by relaxing. With self-interaction taken out, the study in r²SCAN traps a hole 0.93 eV from the valence-band top, at a charge of +1. Methods can differ by half an eV or more on such a carrier, even on one structure."]}, "run_times": {"this_property": ["Our DFT code, r²SCAN DFPT permittivity and Born charges with their ground state (12 atoms, 60 k-points, further k-points of its own for the field's response): 13 s on 16 vCPUs (AMD EPYC).", "Our DFT code, RPA@r²SCAN dielectric matrix at one q-point with its ground state (12 atoms, 4 k-points, 1,310 empty bands, 150 eV screening cutoff): 22 s on 16 vCPUs (AMD EPYC).", "Our DFT code, DD-RSH-CAM single point (12 atoms, 48 k-points): 19 s on 16 vCPUs (Intel Xeon).", "Our DFT code, DD-RSH-CAM's screened stand-in single point with band energies (12 atoms, 48 k-points, bands at 1 k-point): 28 s on 16 vCPUs (AMD EPYC).", "Our DFT code, r²SCAN single point (12 atoms, 60 k-points): 4 s on 4 vCPUs (AMD EPYC).", "Our DFT code, HSE06 single point with band energies (12 atoms, 48 k-points, bands at 1 k-point): 19 s on 16 vCPUs (AMD EPYC).", "Our DFT code, r²SCAN single point with band energies (12 atoms, 180 k-points, bands at 4 k-points): 6 s on 4 vCPUs (AMD EPYC).", "Our DFT code, r²SCAN DFPT Γ-point phonons, permittivity and Born charges with their ground state (12 atoms, 60 k-points, further k-points of its own for the field's response): 15 s on 16 vCPUs (AMD EPYC).", "pydefect, finite-size charge corrections, 21 runs: 2 to 7 s each on 4 vCPUs (AMD EPYC), summing to 67 s.", "Its runs, timed or not, include those on the perfect crystal, and the semilocal search for the defect's structures."]}}